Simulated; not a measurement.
{"formula": "CaMg6", "space_group": "Pnma", "property": "plasma frequency and Fermi velocity", "method": {"name": "r²SCAN", "program": "The DFT code and BoltzTraP2 26.3.1", "known_error": "In our tests on 28 metals, its plasma frequencies missed the measured ones by 13% in the median and were mostly too high, most of all in the magnets Fe and FeSn, at 1.7 and 2.6 times the measured."}, "notes": ["BoltzTraP2 interpolated the bands from 948 irreducible k-points. The sums over the Fermi surface are at 300 K, without spin–orbit coupling. The plasma frequency is Drude's, unscreened. All electrons are taken to have one mean free path λ, which isn't calculated. Correlations that make electrons heavier are left out."], "values": {"plasma_frequency_eV": 3.29, "rms_fermi_velocity_1e5_m_per_s": 5.41, "resistivity_times_mean_free_path_1e-16_ohm_m2": 26.5, "lowest_plasma_frequency_eV": 2.9, "highest_plasma_frequency_eV": 3.73, "resistivity_times_mean_free_path_along_best_axis_1e-16_ohm_m2": 21.7, "resistivity_times_mean_free_path_along_worst_axis_1e-16_ohm_m2": 32.3}, "structure": {"cell": {"a": 9.699, "b": 5.965, "c": 12.361}, "sites": [["Ca", "4c", 0.2469, 0.25, 0.0662], ["Mg", "4c", 0.0944, 0.25, 0.5177], ["Mg", "4c", 0.191, 0.25, 0.7517], ["Mg", "4c", 0.3559, 0.25, 0.3543], ["Mg", "4c", 0.4446, 0.25, 0.5884], ["Mg", "8d", 0.0621, 0.0072, 0.308]], "relaxed_in": "r²SCAN", "starting_structure": "a calculated one from the Alexandria database"}, "ground_state": {"method": "r²SCAN", "program": "dft", "energy_above_hull_meV_per_atom": 33, "magnetic_order": "none"}, "notes_on_the_results": {"notes": ["The plasma frequency is 3.73 eV along a, 3.19 along b and 2.90 along c, with a root mean square of 3.29. On their own k-mesh, these sums have 0.36 states per eV and atom at the Fermi level.", "The resistivity times λ is 21.7 × 10⁻¹⁶ Ω m² along a, 27.5 along b and 32.3 along c, with a harmonic mean of 26.5."]}, "run_times": {"this_property": ["r²SCAN single point with band energies, 9 runs (28 atoms, 60 k-points): from 21 s (bands at 28 k-points) to 2.7 min (bands at 948 k-points) on 16 vCPUs, summing to 9.8 min.", "BoltzTraP2, band interpolation and Boltzmann transport, 5 runs (28 atoms): from 2 s (11 bands, 28 irreducible k-points) to 7 s (12 bands, 948 irreducible k-points) on 4 vCPUs (Intel Xeon), summing to 20 s.", "Together these used 2.6 vCPU-hours."]}}